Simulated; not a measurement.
{"formula": "AgCo(SO4)2", "space_group": "C2/m", "property": "orbital make-up of the electronic states", "method": {"name": "r²SCAN+U (U = 2.3 eV on Co), with Löwdin's projections of the states", "program": "our DFT code", "known_error": "In our tests on eleven compounds of Cr to Ni, VASP's U, which acts on other orbitals than our DFT code's, gave the d states 1 to 9 points more of the valence edge, in one made the lowest empty state another band's, and moved the d states' centre up by up to 0.4 eV and the anion's p down by up to 0.6 in the five where those were compared, while another choice of orbitals often changes a share by 10 to 60% of itself."}, "notes": ["Our DFT code projects the states on free atoms' orbitals, made orthogonal by Löwdin's method, and our own script averages over energy, so counts and shares are approximate.", "A shell's centre is the mean energy of the middle 80% of its filled states, over all its element's atoms, and its marks are the means around their 10% and 90% points. Its count includes its share of the bonds, so a formally empty shell has one too.", "What a shell has below the lowest energy that is counted, as in the 2s bands of N, O and F, is left out, so its count can be short.", "Energies are from the Fermi level, and states are counted down to −12 eV. A shell may have gaps between its marks, so its centre is a mean and needn't be a level. Weight in a distant band can pull a mark far out, and the centre too.", "The U lowers the filled states of the shell that it acts on and raises the empty ones, so these figures depend on its size.", "Densities of states are of both spins, and are converged to about 5%, except beside narrow peaks and in dips. Those at the Fermi level are averaged over about 0.1 eV, so beside a steep edge they take in its tail.", "The rest of the states lies in shells that aren't named, such as most elements' outer s, or in no orbital, as between the atoms. Most metals' empty p shells aren't projected on, so their neighbours' counts and shares take in part of that weight.", "The remaining notes are on the crystal's structure and ground state.", "r²SCAN+U can choose the wrong magnetic order, or give one to a crystal that really has none."], "caution": "The crystal's structure or ground state is in some doubt; see the notes after the results.", "values": {"filled_shells": {"Ag 4d": {"electrons_per_atom": 9.5, "centre_eV": -2.73, "lower_mark_eV": -4.9, "upper_mark_eV": -1.1}, "Co 3d": {"electrons_per_atom": 7.1, "centre_eV": -2.69, "lower_mark_eV": -5.6, "upper_mark_eV": -0.6}, "S 3p": {"electrons_per_atom": 1.2, "centre_eV": -7.02, "lower_mark_eV": -7.9, "upper_mark_eV": -3.7}, "O 2p": {"electrons_per_atom": 4.9, "centre_eV": -3.87, "lower_mark_eV": -8.0, "upper_mark_eV": -1.1}}, "states_at_the_fermi_level_per_eV_per_atom": 0.091, "mean_states_per_eV_per_atom_in_ranges_from_the_fermi_level": {"−1.5 to 0 eV": 0.61, "−0.3 to 0 eV": 0.22, "0 to 0.3 eV": 0.16, "0 to 1.5 eV": 0.056}, "shares_at_the_fermi_level_percent": {"O 2p": 47, "Ag 4d": 25, "Co 3d": 23, "S 3p": 1, "the rest": 4}, "states_at_the_fermi_level_per_eV_per_atom_of_its_element": {"Ag 4d": 0.28, "Co 3d": 0.25, "S 3p": 0.004, "O 2p": 0.065}}, "structure": {"cell": {"a": 8.078, "b": 5.28, "c": 6.908, "beta": 93.73}, "sites": [["Ag", "2a", 0, 0, 0], ["Co", "2c", 0, 0, 0.5], ["S", "4i", 0.3493, 0, 0.2681], ["O", "4i", 0.2409, 0, 0.428], ["O", "4i", 0.2592, 0, 0.0747], ["O", "8j", 0.0423, 0.2704, 0.7205]], "relaxed_in": "r²SCAN+U (U = 2.3 eV on Co)", "starting_structure": "a calculated one, made by putting other elements into a structure from the Materials Project or the Crystallography Open Database and relaxing it with the learned potential PET-OMat"}, "ground_state": {"method": "r²SCAN+U", "program": "our DFT code", "energy_above_hull_meV_per_atom": 5, "magnetic_order": "antiferromagnetic", "kind_of_order_is_decided_in_this_method": false}, "notes_on_the_results": {"notes": ["Within 1.5 eV of the Fermi level the density of states, per eV and atom and averaged over about 0.1 eV, is highest (0.98) at −1.15 eV. Within 1.5 eV of the Fermi level it is lowest (0.000) at the upper end of that range.", "The remaining notes are on the crystal's structure and ground state.", "The magnetic order is undecided, since the lowest states are too close to rank with confidence.", "The electrons with a U may settle in several states, and this is the lowest that a search found in this cell.", "The crystal comes out as a metal with its U, which suits insulators: a U favours moments, and an order of charges or orbitals that would open a gap can be missed."]}, "run_times": {"this_property": ["Our DFT code, r²SCAN+U single point with density of states (24 atoms, 175 k-points, 1,040-point k-mesh for the density of states, spin-polarised): 2.9 min on 16 vCPUs (AMD EPYC)."]}}